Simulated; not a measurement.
{"series": "Core levels after a step on α-cristobalite SiO₂(101) with 4.9 single silanols per nm²: first HfL₄ binds at O–H and loses L as HL; and in this step the radical H takes a hydrogen from the grafted group's L", "what_changes": "the ligand L", "about": "These values are gathered from the members' own records, and the series may have further members that aren't given here. A pair of members is compared in the methods that have both. The methods disagree on it if two put it in opposite orders, each by more than any stated margin, and it's otherwise too close to tell if one is within that margin. Signs are counted likewise. A percentage is null where the mean size is within the margin. Agreement between methods doesn't show that they're right.", "quantities": [{"quantity": "Hf 4f7/2 binding energy from the clean face's vacuum level, in eV", "methods_and_checks": ["Plane-wave PAW DFT in VASP 6.6.1, as the difference of total energies with and without a core hole, corrected on a surface for the hole's periodic images. Each functional takes the same structure, which r²SCAN+rVV10 in our DFT code relaxed, mostly from a learned potential's proposal. Each element's binding energies are tied to one measured line, so the functionals' agreement on their size shows little, and it's their changes between members that test them. The runs have a frozen core, and on our test molecules r²SCAN's 2p shifts of Al, Si, P and S were on average 6 to 7% larger than all-electron PySCF's, by up to 0.6 eV, and some metals' were off by as large a share or more. A small shift whose initial- and final-state parts nearly cancel can be off by a larger one. A member with unlike atoms of an element gives the sort that its note names. Unless the quantity names an element, that atom can be of another element from one member to the next, as the one that binds comes first. Outside metals each face has its own zero, its vacuum level, so a change of binding energy between faces includes that of their potentials, and spectra wouldn't show it as it stands. Members can differ in their site and coverage, and their own records have the known errors."], "members": [{"member": "NEtMe", "note": "4f7/2 of Hf in C9H23HfN3, bonded to 3 N, and to 2 O of the surface; its sort is unchecked against measurements", "r²SCAN": 20.62, "HSE06": 20.58, "PBEsol": 20.34}, {"member": "NEt₂", "note": "4f7/2 of Hf in C12H29HfN3, bonded to 3 N, and to 2 O of the surface; its sort is unchecked against measurements", "r²SCAN": 20.81, "HSE06": 20.81, "PBEsol": 20.51}], "agreement": {"margin": 0.1, "all methods": {"on_each_member's_sign": {"agree": 2, "disagree": 0}, "on_each_pair's_order": {"agree": 1, "disagree": 0}}, "HSE06 against r²SCAN": {"on_each_member's_sign": {"agree": 2, "disagree": 0}, "on_each_pair's_order": {"agree": 1, "disagree": 0}, "mean_difference": -0.02, "mean_absolute_difference_as_percent_of_the_mean_size": 0.1, "mean_absolute_difference_in_changes_between_members_as_percent_of_their_mean_size": 21.1}, "PBEsol against r²SCAN": {"on_each_member's_sign": {"agree": 2, "disagree": 0}, "on_each_pair's_order": {"agree": 1, "disagree": 0}, "mean_difference": -0.29, "mean_absolute_difference_as_percent_of_the_mean_size": 1.4, "mean_absolute_difference_in_changes_between_members_as_percent_of_their_mean_size": 10.5}}}, {"quantity": "N 1s binding energy from the clean face's vacuum level, in eV", "methods_and_checks": ["Plane-wave PAW DFT in VASP 6.6.1, as the difference of total energies with and without a core hole, corrected on a surface for the hole's periodic images. Each functional takes the same structure, which r²SCAN+rVV10 in our DFT code relaxed, mostly from a learned potential's proposal. Each element's binding energies are tied to one measured line, so the functionals' agreement on their size shows little, and it's their changes between members that test them. The runs have a frozen core, and on our test molecules r²SCAN's 2p shifts of Al, Si, P and S were on average 6 to 7% larger than all-electron PySCF's, by up to 0.6 eV, and some metals' were off by as large a share or more. A small shift whose initial- and final-state parts nearly cancel can be off by a larger one. A member with unlike atoms of an element gives the sort that its note names. Unless the quantity names an element, that atom can be of another element from one member to the next, as the one that binds comes first. Outside metals each face has its own zero, its vacuum level, so a change of binding energy between faces includes that of their potentials, and spectra wouldn't show it as it stands. Members can differ in their site and coverage, and their own records have the known errors."], "members": [{"member": "NEtMe", "note": "1s of N in C9H23HfN3, bonded to 2 C and Hf; the mean of 1 at 402.64 and 2 at 403.07 in r²SCAN; its sort is unchecked against measurements", "r²SCAN": 402.93, "HSE06": 402.99, "PBEsol": 403.11}, {"member": "NEt₂", "note": "1s of N in C12H29HfN3, bonded to 2 C and Hf; the mean of 2 at 402.63 and 1 at 403.28 in r²SCAN; its sort is unchecked against measurements", "r²SCAN": 402.85, "HSE06": 402.92, "PBEsol": 403.07}], "agreement": {"margin": 0.1, "all methods": {"on_each_member's_sign": {"agree": 2, "disagree": 0}, "on_each_pair's_order": {"agree": 0, "disagree": 0, "too_close_to_tell": 1}}, "HSE06 against r²SCAN": {"on_each_member's_sign": {"agree": 2, "disagree": 0}, "on_each_pair's_order": {"agree": 0, "disagree": 0, "too_close_to_tell": 1}, "mean_difference": 0.065, "mean_absolute_difference_as_percent_of_the_mean_size": 0.0, "mean_absolute_difference_in_changes_between_members_as_percent_of_their_mean_size": null}, "PBEsol against r²SCAN": {"on_each_member's_sign": {"agree": 2, "disagree": 0}, "on_each_pair's_order": {"agree": 0, "disagree": 0, "too_close_to_tell": 1}, "mean_difference": 0.2, "mean_absolute_difference_as_percent_of_the_mean_size": 0.0, "mean_absolute_difference_in_changes_between_members_as_percent_of_their_mean_size": null}}}, {"quantity": "C 1s binding energy from the clean face's vacuum level, in eV", "methods_and_checks": ["Plane-wave PAW DFT in VASP 6.6.1, as the difference of total energies with and without a core hole, corrected on a surface for the hole's periodic images. Each functional takes the same structure, which r²SCAN+rVV10 in our DFT code relaxed, mostly from a learned potential's proposal. Each element's binding energies are tied to one measured line, so the functionals' agreement on their size shows little, and it's their changes between members that test them. The runs have a frozen core, and on our test molecules r²SCAN's 2p shifts of Al, Si, P and S were on average 6 to 7% larger than all-electron PySCF's, by up to 0.6 eV, and some metals' were off by as large a share or more. A small shift whose initial- and final-state parts nearly cancel can be off by a larger one. A member with unlike atoms of an element gives the sort that its note names. Unless the quantity names an element, that atom can be of another element from one member to the next, as the one that binds comes first. Outside metals each face has its own zero, its vacuum level, so a change of binding energy between faces includes that of their potentials, and spectra wouldn't show it as it stands. Members can differ in their site and coverage, and their own records have the known errors."], "members": [{"member": "NEtMe", "note": "1s of C in C9H23HfN3, bonded to 3 H and N; the mean of 2 at 290.59 and 1 at 291.19 in r²SCAN; its sort is unchecked against measurements", "r²SCAN": 290.79, "HSE06": 290.81, "PBEsol": 290.77}, {"member": "NEt₂", "note": "1s of C in C12H29HfN3, bonded to 2 H, N and C; its sort is unchecked against measurements", "r²SCAN": 290.72, "HSE06": 290.76, "PBEsol": 290.75}], "agreement": {"margin": 0.1, "all methods": {"on_each_member's_sign": {"agree": 2, "disagree": 0}, "on_each_pair's_order": {"agree": 0, "disagree": 0, "too_close_to_tell": 1}}, "HSE06 against r²SCAN": {"on_each_member's_sign": {"agree": 2, "disagree": 0}, "on_each_pair's_order": {"agree": 0, "disagree": 0, "too_close_to_tell": 1}, "mean_difference": 0.03, "mean_absolute_difference_as_percent_of_the_mean_size": 0.0, "mean_absolute_difference_in_changes_between_members_as_percent_of_their_mean_size": null}, "PBEsol against r²SCAN": {"on_each_member's_sign": {"agree": 2, "disagree": 0}, "on_each_pair's_order": {"agree": 0, "disagree": 0, "too_close_to_tell": 1}, "mean_difference": 0.005, "mean_absolute_difference_as_percent_of_the_mean_size": 0.0, "mean_absolute_difference_in_changes_between_members_as_percent_of_their_mean_size": null}}}, {"quantity": "shift from the substrate's own line, of a surface atom that the species has changed, in eV", "methods_and_checks": ["Plane-wave PAW DFT in VASP 6.6.1, as the difference of total energies with and without a core hole, corrected on a surface for the hole's periodic images. Each functional takes the same structure, which r²SCAN+rVV10 in our DFT code relaxed, mostly from a learned potential's proposal. Each element's binding energies are tied to one measured line, so the functionals' agreement on their size shows little, and it's their changes between members that test them. The runs have a frozen core, and on our test molecules r²SCAN's 2p shifts of Al, Si, P and S were on average 6 to 7% larger than all-electron PySCF's, by up to 0.6 eV, and some metals' were off by as large a share or more. A small shift whose initial- and final-state parts nearly cancel can be off by a larger one. A member with unlike atoms of an element gives the sort that its note names. Unless the quantity names an element, that atom can be of another element from one member to the next, as the one that binds comes first. Outside metals each face has its own zero, its vacuum level, so a change of binding energy between faces includes that of their potentials, and spectra wouldn't show it as it stands. Members can differ in their site and coverage, and their own records have the known errors."], "members": [{"member": "NEtMe", "note": "1s of surface O bonded to Si, and to Hf of the species; its sort is unchecked against measurements", "r²SCAN": -1.68, "HSE06": -1.67, "PBEsol": -1.62}, {"member": "NEt₂", "note": "1s of surface O bonded to Si, and to Hf of the species; its sort is unchecked against measurements", "r²SCAN": -1.66, "HSE06": -1.65, "PBEsol": -1.61}], "agreement": {"margin": 0.1, "all methods": {"on_each_member's_sign": {"agree": 2, "disagree": 0}, "on_each_pair's_order": {"agree": 0, "disagree": 0, "too_close_to_tell": 1}}, "HSE06 against r²SCAN": {"on_each_member's_sign": {"agree": 2, "disagree": 0}, "on_each_pair's_order": {"agree": 0, "disagree": 0, "too_close_to_tell": 1}, "mean_difference": 0.01, "mean_absolute_difference_as_percent_of_the_mean_size": 0.6, "mean_absolute_difference_in_changes_between_members_as_percent_of_their_mean_size": null}, "PBEsol against r²SCAN": {"on_each_member's_sign": {"agree": 2, "disagree": 0}, "on_each_pair's_order": {"agree": 0, "disagree": 0, "too_close_to_tell": 1}, "mean_difference": 0.055, "mean_absolute_difference_as_percent_of_the_mean_size": 3.3, "mean_absolute_difference_in_changes_between_members_as_percent_of_their_mean_size": null}}}]}